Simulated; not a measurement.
{"material": "Ti₃Ir on Si(111)", "family": "metallic compounds on silicon and germanium", "design": {"semiconductor": "Si", "face": "(111)", "contact": "Ti3Ir"}, "name": "Ti₃Ir on Si(111)", "semiconductor": "Si", "semiconductor_face": "(111)", "contact": "Ti3Ir", "contact_structure": "relaxed from COD 1537950", "contact_space_group": "Pm-3n", "spin": "none, so any magnetic order is left out", "terminating_element": null, "segregated_element": null, "method": "Periodic cells of alternating semiconductor and contact, each with two interfaces and its own orientation of the contact, which takes the strain. The learned potential PET-MAD chose each cell's endings and arrangement. Our DFT code then relaxed all but the semiconductor's middle in r²SCAN (PAW, 480 eV). A barrier joins r²SCAN's Fermi level to the bulk's HSE06 band edges through the electrostatic potential in that middle, with spin–orbit coupling in the valence edge. It and the interface energy are means of the cell's two interfaces. The interface energy is against the bulk semiconductor and the strained contact, whose strain energy is the learned potential's, at the chemical potentials given, which are in the middle of any range that is left free, and against the pure element for any added atoms. That with no reservoir has each cell at the potentials that favour it least, of those that the two crystals allow. A relaxation has settled once its forces are under 0.12 eV/Å and the next step promises under 0.03 eV, or once they are under 0.35 eV/Å and two steps have gained under 0.03 eV.", "check_against_measurements": {"summary": "This method failed its comparison with measurements on such contacts. Against published barriers of 12 compound contacts on Si and Ge, half of them sputtered nitrides and most with one reading, it was 0.30 eV off (root mean square). The difference between two contacts was 0.36 eV off, which is worse than the 0.26 eV of predicting none, and had the right sign in only 7 of 18 pairs that differ by 0.2 eV or more. Three of the nitrides, including the worst miss, had an amorphous layer at the interface, which the calculation lacks, but it fails without them too. SiGe and interface energies are unchecked. So these values are this method's, and aren't known to be a real contact's.", "properties": {}}, "notes": ["every interface is clean and at 0 K; the search lets the outer 3 to 4 Å of each crystal mix, which for a reactive metal can take up most or all of the contact, as that may be only 11 Å thick", "the search is short and can miss the lowest arrangement, and the barriers have no image lowering or band bending", "the k-mesh is shifted to leave out the zone's centre, so states at a band's very edge aren't sampled; a negative barrier means that the Fermi level lies in the band, and its size is rough", "VASP supplied the band edges' small steps from the k-mesh to the true extrema, and the spin–orbit shift"], "caution": "Some of these results are doubtful; see the notes after them.", "electron_barrier_eV": 0.33, "hole_barrier_eV": 0.79, "hse06_band_gap_eV": 1.12, "interface_energy_J_per_m2": -0.11, "interface_energy_with_no_reservoir_J_per_m2": 0.37, "values_are": "means over the cells", "cells_without_a_result": 0, "barrier_standard_error_eV": 0.15, "barrier_standard_error_is": "from the difference between a cell's two interfaces", "chemical_potentials_against_the_elements_eV": {"Si": 0.0, "Ti": -0.41, "Ir": -1.24}, "cells": [{"contact_face": "(110)", "contact_strains_percent": [2.7, -5.7], "area_angstrom2": 102.5, "formula": "Ir30Si122Ti75", "electron_barrier_eV": 0.33, "hole_barrier_eV": 0.79, "interface_energy_J_per_m2": -0.11, "rough_electron_barriers_at_the_semiconductors_upper_and_lower_faces_from_the_field_in_its_middle_eV": [0.18, 0.49], "depth_of_the_deepest_atom_whose_bonding_differs_from_the_bulks_angstrom": 3.9, "k_mesh": [4, 2, 1], "largest_force_eV_per_angstrom": 0.056, "relaxation_settled": true, "thickest_mixed_layer_angstrom": 2.2, "contact_atoms": 105, "contact_atoms_over_3.6_angstrom_from_the_semiconductors": 66, "structure_from_the_learned_potential": {"lattice_angstrom": [[0.0, 6.662, 0.0], [-15.386, 0.0, 0.0], [-5.085, -2.99, 38.314]], "species": ["Ti", "Ti", "Ti", "Ti", "Ti", "Ti", "Ti", "Ti", "Ti", "Ti", "Ti", "Ti", "Ti", "Ti", "Ti", "Ti", "Ti", "Ti", "Ir", "Ir", "Ir", "Ir", "Ir", "Ir", "Si", "Si", "Si", "Si", "Si", "Si", "Si", "Si", "Si", "Si", "Si", "Si", "Si", "Ti", "Si", "Si", "Si", "Si", "Si", "Si", "Si", "Si", "Si", "Si", "Si", "Si", "Si", "Si", "Si", "Si", "Si", "Si", "Si", "Si", "Si", "Si", "Si", "Si", "Si", "Si", "Si", "Si", "Si", "Si", "Si", "Si", "Si", "Si", "Si", "Si", "Si", "Si", "Si", "Si", "Si", "Si", "Si", "Si", "Si", "Si", "Si", "Si", "Si", "Si", "Si", "Si", "Si", "Si", "Si", "Si", "Si", "Si", "Si", "Si", "Si", "Si", "Si", "Si", "Si", "Si", "Si", "Si", "Si", "Si", "Si", "Si", "Si", "Si", "Si", "Si", "Si", "Si", "Si", "Si", "Si", "Si", "Si", "Si", "Si", "Si", "Si", "Si", "Si", "Si", "Si", "Si", "Si", "Si", "Si", "Si", "Ti", "Ti", "Si", "Si", "Si", "Si", "Si", "Si", "Si", "Si", "Si", "Si", "Si", "Si", "Si", "Ir", "Ir", "Ir", "Ir", "Ir", "Ir", "Ti", "Ti", "Ti", "Ti", "Ti", "Ti", "Ti", "Ti", "Ti", "Ti", "Ti", "Ti", "Ti", "Ti", "Ti", "Ti", "Ti", "Ti", "Ir", "Ir", "Ir", "Ir", "Ir", "Ir", "Ti", "Ti", "Ti", "Ti", "Ti", "Ti", "Ti", "Ti", "Ti", "Ti", "Ti", "Ti", "Ti", "Ti", "Ti", "Ti", "Ti", "Ti", "Ir", "Ir", "Ir", "Ir", "Ir", "Ir", "Ti", "Ti", "Ti", "Ti", "Ti", "Ti", "Ti", "Ti", "Ti", "Ti", "Ti", "Ti", "Ti", "Ti", "Ti", "Ti", "Ti", "Ti", "Ir", "Ir", "Ir", "Ir", "Ir", "Ir"], "cartesian_positions_angstrom": [[-9.608, 2.19, -14.705], [-1.918, 4.055, -14.619], [-12.186, 3.849, -14.659], [-7.035, 3.851, -14.651], [-4.471, 2.43, -14.607], [-14.745, 2.43, -14.61], [-13.45, 6.467, -14.041], [-5.772, 6.474, -14.036], [-8.333, 6.322, -13.777], [-10.895, 6.326, -13.772], [-0.627, 6.631, -13.67], [-3.208, 6.625, -13.665], [-9.61, 3.724, -12.983], [-1.918, 2.464, -12.746], [-12.262, 2.036, -12.641], [-6.964, 2.031, -12.634], [-4.608, 4.286, -12.587], [-14.613, 4.289, -12.586], [-14.867, 1.661, -11.955], [-4.356, 1.664, -11.954], [-7.283, 4.628, -11.955], [-11.941, 4.616, -11.955], [-9.608, 1.358, -11.898], [-1.915, 4.999, -11.871], [-13.353, 6.497, -11.544], [-5.858, 6.492, -11.538], [-9.617, 5.614, -11.462], [-3.702, 6.173, -10.759], [-0.129, 6.18, -10.765], [-3.203, 3.31, -10.554], [-0.634, 3.312, -10.554], [-8.351, 2.99, -10.528], [-10.872, 2.986, -10.526], [-5.794, 3.185, -10.518], [-13.438, 3.187, -10.517], [-7.865, 0.303, -10.51], [-11.354, 0.327, -10.504], [-1.918, 1.141, -10.109], [-3.836, 6.589, -8.343], [0.003, 6.587, -8.344], [-9.608, 3.297, -8.37], [-1.912, 3.283, -8.32], [-5.772, 3.319, -8.191], [-11.514, 0.036, -8.193], [-13.447, 3.318, -8.189], [-7.712, 0.038, -8.194], [-1.916, 1.043, -7.476], [-0.011, 4.406, -7.455], [-3.819, 4.405, -7.459], [-11.506, 4.451, -7.474], [-5.736, 1.085, -7.475], [-13.486, 1.086, -7.474], [-7.712, 4.455, -7.473], [-9.613, 1.145, -7.419], [-5.77, 1.11, -5.104], [-7.693, 4.442, -5.104], [-1.923, 1.11, -5.104], [-3.846, 4.442, -5.104], [-13.462, 1.11, -5.104], [0.0, 4.442, -5.104], [-9.616, 1.11, -5.104], [-11.539, 4.442, -5.104], [-3.846, 2.221, -4.318], [-5.77, 5.552, -4.318], [0.0, 2.221, -4.318], [-1.923, 5.552, -4.318], [-11.539, 2.221, -4.318], [-13.462, 5.552, -4.318], [-7.693, 2.221, -4.318], [-9.616, 5.552, -4.318], [-3.846, 2.221, -1.963], [-5.77, 5.552, -1.963], [0.0, 2.221, -1.963], [-1.923, 5.552, -1.963], [-11.539, 2.221, -1.963], [-13.462, 5.552, -1.963], [-7.693, 2.221, -1.963], [-9.616, 5.552, -1.963], [-1.923, 3.331, -1.178], [-3.846, 0.0, -1.178], [-13.462, 3.331, -1.178], [0.0, 6.662, -1.178], [-9.616, 3.331, -1.178], [-11.539, 6.662, -1.178], [-5.77, 3.331, -1.178], [-7.693, 6.662, -1.178], [-1.923, 3.331, 1.178], [-3.846, 6.662, 1.178], [-13.462, 3.331, 1.178], [0.0, 6.662, 1.178], [-9.616, 3.331, 1.178], [-11.539, 6.662, 1.178], [-5.77, 3.331, 1.178], [-7.693, 6.662, 1.178], [0.0, 4.442, 1.963], [-1.923, 1.11, 1.963], [-11.539, 4.442, 1.963], [-13.462, 1.11, 1.963], [-7.693, 4.442, 1.963], [-9.616, 1.11, 1.963], [-3.846, 4.442, 1.963], [-5.77, 1.11, 1.963], [0.0, 4.442, 4.318], [-1.923, 1.11, 4.318], [-11.539, 4.442, 4.318], [-13.462, 1.11, 4.318], [-7.693, 4.442, 4.318], [-9.616, 1.11, 4.318], [-3.846, 4.442, 4.318], [-5.77, 1.11, 4.318], [-13.462, 5.552, 5.104], [0.0, 2.221, 5.104], [-9.616, 5.552, 5.104], [-11.539, 2.221, 5.104], [-5.77, 5.552, 5.104], [-7.693, 2.221, 5.104], [-1.923, 5.552, 5.104], [-3.846, 2.221, 5.104], [-9.638, 5.522, 7.421], [-11.53, 2.213, 7.458], [-5.712, 5.669, 7.47], [-13.488, 5.56, 7.467], [-7.755, 2.253, 7.479], [-0.026, 2.242, 7.458], [-1.883, 5.587, 7.472], [-3.838, 2.28, 7.469], [-5.819, 3.456, 8.163], [-11.531, 6.636, 8.191], [-13.463, 3.332, 8.196], [-7.739, 6.633, 8.222], [-1.922, 3.36, 8.338], [-15.369, 0.064, 8.352], [-9.661, 3.378, 8.392], [-3.75, 0.064, 8.377], [-5.765, 1.269, 9.422], [-1.859, 5.456, 10.099], [-11.355, 6.354, 10.496], [-8.334, 3.733, 10.48], [-13.406, 3.464, 10.523], [-3.153, 3.253, 10.527], [-10.872, 3.667, 10.531], [-5.827, 3.62, 10.522], [-7.849, 6.338, 10.565], [-0.58, 3.31, 10.561], [-0.102, 0.45, 10.766], [-3.642, 0.393, 10.828], [-9.643, 1.03, 11.472], [-13.343, 0.153, 11.555], [-5.837, 6.689, 11.622], [-7.303, 1.993, 11.781], [-9.613, 5.292, 11.888], [-1.869, 1.627, 11.882], [-11.928, 2.025, 11.963], [-4.274, 4.904, 11.944], [-14.837, 4.969, 11.974], [-4.649, 2.296, 12.507], [-14.577, 2.351, 12.609], [-12.23, 4.617, 12.65], [-6.97, 4.566, 12.691], [-1.88, 4.145, 12.743], [-9.566, 2.918, 12.967], [-3.17, 6.657, 13.678], [-0.592, 6.652, 13.686], [-8.273, 0.326, 13.731], [-10.854, 0.329, 13.801], [-13.413, 0.164, 14.054], [-5.714, 0.126, 14.067], [-4.45, 4.165, 14.588], [-14.711, 4.203, 14.626], [-7.004, 2.768, 14.655], [-12.147, 2.787, 14.662], [-1.881, 2.562, 14.629], [-9.565, 4.452, 14.695], [-4.428, 1.799, 15.535], [-9.563, 1.916, 15.56], [-14.715, 1.81, 15.539], [-7.005, 5.162, 15.574], [-12.132, 5.171, 15.569], [-1.882, 5.065, 15.491], [-7.033, 0.987, 16.459], [-12.107, 0.983, 16.468], [-1.879, 0.892, 16.343], [-4.406, 5.993, 16.446], [-9.559, 6.072, 16.412], [-14.73, 5.995, 16.444], [-3.16, 3.435, 17.289], [-8.273, 3.53, 17.347], [-13.425, 3.485, 17.349], [-5.713, 3.501, 17.353], [-10.852, 3.525, 17.338], [-0.604, 3.436, 17.303], [-4.434, 0.942, 18.315], [-9.567, 0.972, 18.313], [-14.711, 0.923, 18.299], [-7.002, 6.054, 18.336], [-12.131, 6.03, 18.322], [-1.886, 6.002, 18.279], [-4.441, 5.149, 19.157], [-9.555, 5.173, 19.171], [-14.707, 5.13, 19.146], [-7.001, 1.842, 19.177], [-12.129, 1.819, 19.161], [-1.877, 1.792, 19.141], [-6.999, 4.291, 20.04], [-12.135, 4.27, 20.001], [-1.883, 4.242, 19.981], [-4.449, 2.698, 20.008], [-9.554, 2.722, 20.023], [-14.698, 2.672, 20.006], [-3.167, 0.13, 20.96], [-8.277, 0.199, 21.017], [-13.408, 0.12, 20.976], [-5.723, 0.198, 21.023], [-10.835, 0.153, 20.973], [-0.606, 0.11, 20.96], [-4.475, 4.301, 21.878], [-9.531, 4.308, 21.888], [-14.703, 4.243, 21.903], [-7.004, 2.737, 21.979], [-12.16, 2.656, 21.858], [-1.854, 2.651, 21.854], [-4.451, 1.828, 22.781], [-9.552, 1.831, 22.788], [-14.698, 1.732, 22.742], [-6.999, 5.226, 22.827], [-12.128, 5.134, 22.753], [-1.875, 5.13, 22.749]]}, "structure_relaxed_in_r2scan": {"lattice_angstrom": [[0.0, 6.662, 0.0], [-15.386, 0.0, 0.0], [-5.081, -3.001, 38.364]], "species": ["Ti", "Ti", "Ti", "Ti", "Ti", "Ti", "Ti", "Ti", "Ti", "Ti", "Ti", "Ti", "Ti", "Ti", "Ti", "Ti", "Ti", "Ti", "Ir", "Ir", "Ir", "Ir", "Ir", "Ir", "Si", "Si", "Si", "Si", "Si", "Si", "Si", "Si", "Si", "Si", "Si", "Si", "Si", "Ti", "Si", "Si", "Si", "Si", "Si", "Si", "Si", "Si", "Si", "Si", "Si", "Si", "Si", "Si", "Si", "Si", "Si", "Si", "Si", "Si", "Si", "Si", "Si", "Si", "Si", "Si", "Si", "Si", "Si", "Si", "Si", "Si", "Si", "Si", "Si", "Si", "Si", "Si", "Si", "Si", "Si", "Si", "Si", "Si", "Si", "Si", "Si", "Si", "Si", "Si", "Si", "Si", "Si", "Si", "Si", "Si", "Si", "Si", "Si", "Si", "Si", "Si", "Si", "Si", "Si", "Si", "Si", "Si", "Si", "Si", "Si", "Si", "Si", "Si", "Si", "Si", "Si", "Si", "Si", "Si", "Si", "Si", "Si", "Si", "Si", "Si", "Si", "Si", "Si", "Si", "Si", "Si", "Si", "Si", "Si", "Si", "Ti", "Ti", "Si", "Si", "Si", "Si", "Si", "Si", "Si", "Si", "Si", "Si", "Si", "Si", "Si", "Ir", "Ir", "Ir", "Ir", "Ir", "Ir", "Ti", "Ti", "Ti", "Ti", "Ti", "Ti", "Ti", "Ti", "Ti", "Ti", "Ti", "Ti", "Ti", "Ti", "Ti", "Ti", "Ti", "Ti", "Ir", "Ir", "Ir", "Ir", "Ir", "Ir", "Ti", "Ti", "Ti", "Ti", "Ti", "Ti", "Ti", "Ti", "Ti", "Ti", "Ti", "Ti", "Ti", "Ti", "Ti", "Ti", "Ti", "Ti", "Ir", "Ir", "Ir", "Ir", "Ir", "Ir", "Ti", "Ti", "Ti", "Ti", "Ti", "Ti", "Ti", "Ti", "Ti", "Ti", "Ti", "Ti", "Ti", "Ti", "Ti", "Ti", "Ti", "Ti", "Ir", "Ir", "Ir", "Ir", "Ir", "Ir"], "cartesian_positions_angstrom": [[-9.612, 2.175, -14.707], [-1.916, 4.077, -14.598], [-12.157, 3.786, -14.645], [-7.064, 3.798, -14.628], [-4.434, 2.45, -14.602], [-14.788, 2.443, -14.604], [-13.455, 6.44, -14.101], [-5.77, 6.443, -14.094], [-8.342, 6.317, -13.843], [-10.887, 6.311, -13.849], [-0.6, 6.629, -13.651], [-3.237, 6.632, -13.646], [-9.613, 3.683, -12.954], [-1.918, 2.496, -12.763], [-12.234, 1.964, -12.598], [-6.988, 1.964, -12.589], [-4.588, 4.29, -12.566], [-14.633, 4.287, -12.569], [-14.866, 1.672, -11.956], [-4.355, 1.674, -11.95], [-7.303, 4.61, -11.922], [-11.923, 4.606, -11.925], [-9.613, 1.334, -11.83], [-1.917, 5.024, -11.86], [-13.386, 6.45, -11.594], [-5.834, 6.45, -11.588], [-9.615, 5.63, -11.594], [-3.7, 6.205, -10.742], [-0.134, 6.207, -10.745], [-3.193, 3.33, -10.572], [-0.639, 3.328, -10.574], [-8.33, 2.942, -10.493], [-10.896, 2.94, -10.495], [-5.826, 3.186, -10.527], [-13.399, 3.183, -10.529], [-7.841, 0.246, -10.533], [-11.385, 0.251, -10.532], [-1.917, 1.195, -10.172], [-3.839, 6.573, -8.343], [-0.002, 6.574, -8.344], [-9.613, 3.311, -8.376], [-1.921, 3.245, -8.348], [-5.779, 3.322, -8.203], [-11.523, 0.024, -8.209], [-13.449, 3.32, -8.204], [-7.704, 0.024, -8.209], [-1.921, 1.018, -7.467], [-0.033, 4.383, -7.457], [-3.809, 4.382, -7.455], [-11.511, 4.444, -7.46], [-5.736, 1.083, -7.474], [-13.492, 1.082, -7.474], [-7.718, 4.443, -7.459], [-9.613, 1.141, -7.435], [-5.77, 1.11, -5.104], [-7.693, 4.442, -5.104], [-1.923, 1.11, -5.104], [-3.846, 4.442, -5.104], [-13.462, 1.11, -5.104], [0.0, 4.442, -5.104], [-9.616, 1.11, -5.104], [-11.539, 4.442, -5.104], [-3.846, 2.221, -4.318], [-5.77, 5.552, -4.318], [0.0, 2.221, -4.318], [-1.923, 5.552, -4.318], [-11.539, 2.221, -4.318], [-13.462, 5.552, -4.318], [-7.693, 2.221, -4.318], [-9.616, 5.552, -4.318], [-3.846, 2.221, -1.963], [-5.77, 5.552, -1.963], [0.0, 2.221, -1.963], [-1.923, 5.552, -1.963], [-11.539, 2.221, -1.963], [-13.462, 5.552, -1.963], [-7.693, 2.221, -1.963], [-9.616, 5.552, -1.963], [-1.923, 3.331, -1.178], [-3.846, 0.0, -1.178], [-13.462, 3.331, -1.178], [0.0, 6.662, -1.178], [-9.616, 3.331, -1.178], [-11.539, 6.662, -1.178], [-5.77, 3.331, -1.178], [-7.693, 6.662, -1.178], [-1.923, 3.331, 1.178], [-3.846, 6.662, 1.178], [-13.462, 3.331, 1.178], [0.0, 6.662, 1.178], [-9.616, 3.331, 1.178], [-11.539, 6.662, 1.178], [-5.77, 3.331, 1.178], [-7.693, 6.662, 1.178], [0.0, 4.442, 1.963], [-1.923, 1.11, 1.963], [-11.539, 4.442, 1.963], [-13.462, 1.11, 1.963], [-7.693, 4.442, 1.963], [-9.616, 1.11, 1.963], [-3.846, 4.442, 1.963], [-5.77, 1.11, 1.963], [0.0, 4.442, 4.318], [-1.923, 1.11, 4.318], [-11.539, 4.442, 4.318], [-13.462, 1.11, 4.318], [-7.693, 4.442, 4.318], [-9.616, 1.11, 4.318], [-3.846, 4.442, 4.318], [-5.77, 1.11, 4.318], [-13.462, 5.552, 5.104], [0.0, 2.221, 5.104], [-9.616, 5.552, 5.104], [-11.539, 2.221, 5.104], [-5.77, 5.552, 5.104], [-7.693, 2.221, 5.104], [-1.923, 5.552, 5.104], [-3.846, 2.221, 5.104], [-9.659, 5.504, 7.43], [-11.515, 2.222, 7.45], [-5.703, 5.664, 7.464], [-13.486, 5.567, 7.469], [-7.738, 2.256, 7.456], [-0.024, 2.261, 7.456], [-1.865, 5.59, 7.471], [-3.8, 2.287, 7.459], [-5.796, 3.441, 8.17], [-11.538, 6.652, 8.216], [-13.446, 3.334, 8.207], [-7.752, 6.627, 8.199], [-1.902, 3.381, 8.379], [-15.362, 0.076, 8.359], [-9.642, 3.356, 8.412], [-3.748, 0.077, 8.372], [-5.823, 1.226, 9.424], [-1.879, 5.435, 10.161], [-11.376, 6.424, 10.53], [-8.3, 3.764, 10.454], [-13.386, 3.458, 10.531], [-3.143, 3.281, 10.579], [-10.906, 3.719, 10.492], [-5.792, 3.582, 10.548], [-7.823, 6.324, 10.577], [-0.587, 3.307, 10.583], [-0.105, 0.422, 10.754], [-3.677, 0.374, 10.815], [-9.608, 1.01, 11.583], [-13.368, 0.202, 11.593], [-5.849, 6.707, 11.651], [-7.285, 2.022, 11.771], [-9.627, 5.302, 11.833], [-1.876, 1.606, 11.852], [-11.895, 2.044, 11.932], [-4.317, 4.903, 11.979], [-14.832, 4.964, 11.97], [-4.587, 2.286, 12.52], [-14.601, 2.354, 12.588], [-12.224, 4.669, 12.604], [-7.004, 4.583, 12.69], [-1.87, 4.132, 12.759], [-9.568, 2.952, 12.936], [-3.185, 6.653, 13.692], [-0.565, 6.668, 13.662], [-8.28, 0.334, 13.796], [-10.829, 0.338, 13.857], [-13.412, 0.196, 14.097], [-5.719, 0.149, 14.108], [-4.405, 4.151, 14.602], [-14.756, 4.184, 14.615], [-7.039, 2.825, 14.659], [-12.125, 2.838, 14.644], [-1.879, 2.542, 14.599], [-9.552, 4.459, 14.7], [-4.438, 1.794, 15.541], [-9.57, 1.952, 15.582], [-14.702, 1.806, 15.549], [-6.996, 5.188, 15.594], [-12.137, 5.186, 15.569], [-1.88, 5.042, 15.481], [-7.024, 1.022, 16.47], [-12.108, 1.007, 16.467], [-1.878, 0.843, 16.316], [-4.416, 5.977, 16.442], [-9.56, 6.109, 16.422], [-14.72, 5.971, 16.434], [-3.163, 3.387, 17.299], [-8.27, 3.587, 17.396], [-13.421, 3.484, 17.4], [-5.71, 3.518, 17.419], [-10.854, 3.557, 17.361], [-0.604, 3.375, 17.314], [-4.421, 0.928, 18.345], [-9.572, 0.98, 18.338], [-14.715, 0.89, 18.33], [-7.002, 6.09, 18.389], [-12.129, 6.037, 18.354], [-1.881, 5.98, 18.281], [-4.44, 5.142, 19.184], [-9.555, 5.181, 19.208], [-14.705, 5.107, 19.159], [-6.998, 1.859, 19.208], [-12.131, 1.816, 19.184], [-1.881, 1.765, 19.157], [-6.993, 4.299, 20.089], [-12.13, 4.258, 20.013], [-1.877, 4.198, 19.978], [-4.456, 2.692, 20.027], [-9.548, 2.736, 20.04], [-14.691, 2.647, 20.023], [-3.169, 0.098, 20.948], [-8.273, 0.251, 21.051], [-13.405, 0.08, 21.006], [-5.718, 0.229, 21.068], [-10.837, 0.151, 20.972], [-0.607, 0.038, 20.97], [-4.458, 4.301, 21.93], [-9.538, 4.32, 21.939], [-14.699, 4.188, 21.935], [-6.998, 2.777, 22.059], [-12.158, 2.622, 21.906], [-1.85, 2.604, 21.89], [-4.435, 1.812, 22.823], [-9.562, 1.821, 22.829], [-14.696, 1.682, 22.782], [-6.997, 5.233, 22.898], [-12.12, 5.11, 22.793], [-1.885, 5.096, 22.777]]}}], "notes_on_the_results": {"notes": ["in its cell the two crystals have mixed, so the interface isn't abrupt: the barrier there is that of the mixed layer found, and not of the contact's own crystal and face, and the interface energy includes the heat of that reaction, as far as this thin cell and short search let it go", "the search could add or remove atoms at the chemical potentials given, as if from a reservoir, and the interface energy includes what that gained; had the two crystals been their only source, with pure elements left over, the same cells would give 0.37 J/m², or less if those elements reacted in turn"]}, "run_times": ["structure search with the learned potential PET-MAD, 2 runs (87 to 227 atoms): 499 to 1,585 s each on 16 vCPUs (AMD EPYC).", "r²SCAN relaxation in our DFT code (227 atoms): 317 s on 16 vCPUs (AMD EPYC).", "r²SCAN single point in our DFT code (227 atoms): 373 s on 60 vCPUs (AMD EPYC)."]}